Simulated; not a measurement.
{"formula": "HfCoSi", "space_group": "P4/nmm", "property": "electric field gradients and quadrupole couplings", "method": {"name": "r²SCAN", "program": "dft", "known_error": "In our tests on 74 crystals, 83 quadrupole couplings of various elements lay typically 10% from the measured ones, and within 25% four times in five, though small ones can be far off."}, "notes": ["The gradients are for atoms at rest. Vzz is the tensor's principal value of largest size. A coupling is the size of eQVzz/h, for the isotope's tabulated quadrupole moment Q (Stone, IAEA, INDC(NDS)-0833, 2021).", "Spin–orbit coupling is left out, which can move the gradients at and beside Hf. In our tests it moved some heavy elements' by next to nothing, and Bi's in Bi₂Se₃ by over half.", "The remaining notes are on the crystal's structure and ground state.", "r²SCAN puts the magnetic metals Cr, Fe and Co too low in energy beside many of their compounds, so one that has been made can seem unstable, most of all where that element is among its competing phases."], "caution": "Some of these results are doubtful; see the notes after them.", "values": {"sites": {"Hf": {"Vzz_1e21_V_per_m2": -9.29, "asymmetry": 0.0, "isotope": "177Hf", "quadrupole_coupling_size_MHz": 757, "highest_NQR_line_MHz": 162}, "Co": {"Vzz_1e21_V_per_m2": -2.54, "asymmetry": 0.0, "Vzz_axis": "along c", "isotope": "59Co", "quadrupole_coupling_size_MHz": 25.8, "highest_NQR_line_MHz": 5.53}, "Si": {"Vzz_1e21_V_per_m2": 0.01}}}, "structure": {"origin_choice": 2, "cell": {"a": 3.706, "c": 6.321}, "sites": [["Hf", "2c", 0.25, 0.25, 0.3311], ["Co", "2a", 0.75, 0.25, 0], ["Si", "2c", 0.25, 0.25, 0.7825]], "relaxed_in": "r²SCAN", "starting_structure": "a calculated one from the Open Quantum Materials Database"}, "ground_state": {"method": "r²SCAN", "program": "dft", "energy_above_hull_meV_per_atom": 33, "magnetic_order": "none"}, "notes_on_the_results": {"notes": ["By Löwdin's projections, Co's d orbitals hold 7.97 electrons, and dxy + dx²−y² − (dxz + dyz)/2 − dz² is −0.05, with z along the axis of Vzz. These counts move charge from anions to cations, so they compare only between sites with like neighbours, and to about 0.03 electron. A positive imbalance makes Vzz more positive, but uneven p orbitals, which aren't counted, often outweigh it.", "At Hf and Si, a coarser mesh of k-points may change the gradient by up to a quarter, or by 0.04 × 10²¹ V/m² where it is small.", "At Si the asymmetry comes out as 0.00. Only Vzz is given as a value, and it shows only that the gradient is near zero, since in a metal so small a one may be mostly the k-mesh's noise.", "The remaining notes are on the crystal's structure and ground state.", "The crystal lies 33 meV per atom above another structure of this formula, one from the Materials Project in space group Pnma."]}, "run_times": {"this_property": ["r²SCAN single point with electric field gradients (6 atoms, 4,356 k-points): 21 s on 16 vCPUs (Intel Xeon).", "r²SCAN single point with electric field gradients (6 atoms, 2,016 k-points): 43 s on 4 vCPUs (Intel Xeon).", "r²SCAN single point (6 atoms, 980 k-points): 29 s on 4 vCPUs (Intel Xeon).", "Together these used 10 vCPU-minutes."]}}